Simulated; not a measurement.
{"formula": "YFe2Si3", "space_group": "Cmcm", "property": "electric field gradients and quadrupole couplings", "method": {"name": "r²SCAN", "program": "dft", "known_error": "In our tests on 74 crystals, none a known magnet or with a U, 83 quadrupole couplings lay typically 10% from the measured ones, but small ones can be far off, and in four salts with nearly degenerate d orbitals Fe's Mössbauer splittings were mostly 1.6 to 3 times too large."}, "notes": ["The gradients are for atoms at rest. Vzz is the tensor's principal value of largest size. A site's number counts its element's sites in the structure's order.", "The gradients are those of the magnetic state, whose order, uneven filling of the orbitals or slight distortion can give a site a gradient or an asymmetry that the structure's symmetry forbids. Where it makes a site's atoms differ, the largest is given.", "The remaining notes are on the crystal's structure and ground state.", "r²SCAN puts the magnetic metals Cr, Fe and Co too low in energy beside many of their compounds, so one that has been made can seem unstable, most of all where that element is among its competing phases.", "r²SCAN can give a metal moments that are too large, or that the real one lacks, and can choose the wrong order."], "caution": "Some of these results are doubtful; see the notes after them.", "values": {"sites": {"Y": {"Vzz_1e21_V_per_m2": -2.41, "asymmetry": 0.97}, "Fe": {"Vzz_1e21_V_per_m2": -2.06, "asymmetry": 0.08, "Vzz_axis": "at 29° to its shortest bond (to Si)"}, "Si1": {"Vzz_1e21_V_per_m2": -3.63, "asymmetry": 0.2}, "Si2": {"Vzz_1e21_V_per_m2": -3.86, "asymmetry": 0.69}}}, "structure": {"cell": {"a": 9.495, "b": 7.397, "c": 4.943}, "sites": [["Y", "4c", 0, 0.1669, 0.25], ["Fe", "8e", 0.2983, 0, 0], ["Si", "4c", 0, 0.569, 0.25], ["Si", "8g", 0.1868, 0.7827, 0.25]], "relaxed_in": "r²SCAN", "starting_structure": "a calculated one from the Alexandria database"}, "ground_state": {"method": "r²SCAN", "program": "dft", "energy_above_hull_meV_per_atom": 61, "magnetic_order": "antiferromagnetic"}, "notes_on_the_results": {"notes": ["Among the atoms of Fe, Vzz lies along 2 different directions.", "By Löwdin's projections, Fe's d orbitals hold 7.06 electrons, and dxy + dx²−y² − (dxz + dyz)/2 − dz² is +0.01, with z along the axis of Vzz. These counts move charge from anions to cations, so they compare only between sites with like neighbours, and to about 0.03 electron. A positive imbalance makes Vzz more positive, but uneven p orbitals, which aren't counted, often outweigh it.", "At Y, Si1 and Si2, a coarser mesh of k-points may change the gradient by up to a quarter, or by 0.04 × 10²¹ V/m² where it is small.", "Where the asymmetry is near 1, Vzz's sign and axis say little."]}, "run_times": {"this_property": ["r²SCAN single point with electric field gradients, 2 runs (12 atoms, spin-polarised): 87 s (490 k-points) and 4.0 min (1,134 k-points) on 16 vCPUs (Intel Xeon).", "r²SCAN single point (12 atoms, 490 k-points, spin-polarised): 58 s on 16 vCPUs (AMD EPYC).", "Together these used 1.7 vCPU-hours."]}}